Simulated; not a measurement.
{"material": "ScGe on AlGaAs₂(001)", "family": "metallic compounds on III–V and II–VI semiconductors", "design": {"semiconductor": "AlGaAs2", "face": "(001)", "contact": "ScGe"}, "name": "ScGe on AlGaAs₂(001)", "semiconductor": "AlGaAs2", "semiconductor_face": "(001)", "contact": "ScGe", "contact_structure": "CrB type", "contact_space_group": "Cmcm", "spin": "none, so any magnetic order is left out", "terminating_element": null, "segregated_element": null, "method": "Periodic cells of alternating semiconductor and contact, each with two interfaces and its own orientation of the contact, which takes the strain. The learned potential PET-MAD chose each cell's endings and arrangement. Our DFT code then relaxed all but the semiconductor's middle in r²SCAN (PAW, 480 eV). A barrier joins r²SCAN's Fermi level to the bulk's HSE06 band edges through the electrostatic potential in that middle, with spin–orbit coupling in the valence edge. It and the interface energy are means of the cell's two interfaces. The interface energy is against the bulk semiconductor and the strained contact, whose strain energy is the learned potential's, at the chemical potentials given, which are in the middle of any range that is left free, and against the pure element for any added atoms. That with no reservoir has each cell at the potentials that favour it least, of those that the two crystals allow with the difference between the two mixed elements held as given. A relaxation has settled once its forces are under 0.12 eV/Å and the next step promises under 0.03 eV, or once they are under 0.35 eV/Å and two steps have gained under 0.03 eV.", "check_against_measurements": {"summary": "This method failed its comparison with measurements on such contacts. Against 47 published barriers of cleanly laid contacts on III–V crystals, nearly all pure metals and two on an antimony-covered face, it was 0.30 eV off (root mean square), and 0.19 eV too low on average. The difference between two contacts on one crystal was 0.22 eV off, which is worse than the 0.17 eV of predicting none, though the difference between two semiconductors under one metal did beat that. These compounds, the ordered alloys and interface energies are unchecked. So these values are this method's, and aren't known to be a real contact's.", "properties": {}}, "notes": ["arsenic's chemical potential is against its layers as r²SCAN relaxed them, which lie much further apart than in grey arsenic", "every interface is clean and at 0 K; the search lets the outer 3 to 4 Å of each crystal mix, which for a reactive metal can take up most or all of the contact, as that may be only 11 Å thick", "the search is short and can miss the lowest arrangement, and the barriers have no image lowering or band bending", "the k-mesh is shifted to leave out the zone's centre, so states at a band's very edge aren't sampled; a negative barrier means that the Fermi level lies in the band, and its size is rough", "VASP supplied the band edges' small steps from the k-mesh to the true extrema, and the spin–orbit shift", "the two mixed elements' chemical potentials differ as the energies of formation of AlAs and GaAs do, or as nearly as the contact allows", "AlGaAs₂ is an ordered crystal, which stands for the alloy with equal parts", "a parent compound's calculated gap is 0.2 to 0.4 eV too narrow, so this crystal's is probably narrower than the real alloy's"], "caution": "Some of these results are doubtful; see the notes after them.", "electron_barrier_eV": 0.63, "hole_barrier_eV": 1.11, "hse06_band_gap_eV": 1.74, "interface_energy_J_per_m2": -0.34, "interface_energy_with_no_reservoir_J_per_m2": 0.79, "values_are": "means over the cells", "cells_without_a_result": 0, "barrier_standard_error_eV": 0.21, "barrier_standard_error_is": "from these cells' scatter", "chemical_potentials_against_the_elements_eV": {"Al": -0.79, "Ga": -0.45, "As": -0.45, "Sc": -0.91, "Ge": -0.91}, "cells": [{"contact_face": "(010)", "contact_strains_percent": [6.6, 0.0], "area_angstrom2": 64.5, "formula": "Al16As36Ga15Ge16Sc24", "electron_barrier_eV": 0.21, "hole_barrier_eV": 1.53, "interface_energy_J_per_m2": -0.52, "rough_electron_barriers_at_the_semiconductors_upper_and_lower_faces_from_the_field_in_its_middle_eV": [0.61, -0.2], "k_mesh": [4, 4, 1], "largest_force_eV_per_angstrom": 0.078, "relaxation_settled": true, "thickest_mixed_layer_angstrom": 0.0, "contact_atoms": 40, "contact_atoms_over_3.6_angstrom_from_the_semiconductors": 24, "structure_from_the_learned_potential": {"lattice_angstrom": [[8.029, 0.0, 0.0], [0.0, 8.029, 0.0], [-2.094, -2.019, 36.099]], "species": ["Ge", "Ge", "Ge", "Ge", "Sc", "Sc", "Sc", "Sc", "Sc", "Sc", "Sc", "Sc", "As", "As", "As", "As", "Al", "Al", "Al", "Al", "As", "As", "As", "As", "Ga", "Ga", "Ga", "Ga", "As", "As", "As", "As", "Al", "Al", "Al", "Al", "As", "As", "As", "As", "Ga", "Ga", "Ga", "Ga", "As", "As", "As", "As", "Al", "Al", "Al", "Al", "As", "As", "As", "As", "Ga", "Ga", "Ga", "Ga", "As", "As", "As", "As", "Al", "Al", "Al", "Al", "As", "As", "As", "As", "Ga", "Ga", "Ga", "As", "As", "As", "As", "Sc", "Sc", "Sc", "Sc", "Sc", "Sc", "Sc", "Sc", "Ge", "Ge", "Ge", "Ge", "Ge", "Ge", "Ge", "Ge", "Sc", "Sc", "Sc", "Sc", "Sc", "Sc", "Sc", "Sc", "Ge", "Ge", "Ge", "Ge"], "cartesian_positions_angstrom": [[4.026, 2.007, -14.832], [8.042, 6.022, -14.83], [8.042, 2.007, -14.83], [4.026, 6.021, -14.832], [6.029, 8.029, -14.342], [2.017, 4.013, -14.347], [6.029, 4.013, -14.342], [2.017, 8.028, -14.347], [4.027, 2.01, -12.198], [4.027, 6.026, -12.198], [0.014, 6.025, -12.198], [0.014, 2.01, -12.198], [2.017, 4.019, -11.552], [6.032, 8.034, -11.549], [2.017, 8.034, -11.552], [6.032, 4.02, -11.549], [6.031, 2.015, -9.941], [2.017, 2.015, -9.942], [6.031, 6.03, -9.941], [2.017, 6.03, -9.941], [4.022, 2.01, -8.553], [0.008, 2.01, -8.553], [0.008, 6.025, -8.553], [4.022, 6.025, -8.553], [0.002, 4.018, -7.093], [4.016, 4.018, -7.093], [4.016, 8.033, -7.093], [8.031, 8.033, -7.093], [6.025, 0.0, -5.696], [6.025, 4.015, -5.696], [2.01, 0.0, -5.696], [2.01, 4.015, -5.696], [6.022, 6.022, -4.256], [6.022, 2.007, -4.256], [2.007, 6.022, -4.256], [2.007, 2.007, -4.256], [0.0, 6.022, -2.844], [0.0, 2.007, -2.844], [4.015, 6.022, -2.844], [4.015, 2.007, -2.844], [0.0, 0.0, -1.422], [0.0, 4.015, -1.422], [4.015, 0.0, -1.422], [4.015, 4.015, -1.422], [6.022, 0.0, 0.0], [6.022, 4.015, 0.0], [2.007, 0.0, 0.0], [2.007, 4.015, 0.0], [6.022, 6.022, 1.411], [6.022, 2.007, 1.411], [2.007, 6.022, 1.411], [2.007, 2.007, 1.411], [0.0, 6.022, 2.822], [0.0, 2.007, 2.822], [4.015, 6.022, 2.822], [4.015, 2.007, 2.822], [0.0, 0.0, 4.245], [0.0, 4.015, 4.245], [4.015, 0.0, 4.245], [4.015, 4.015, 4.245], [6.03, -0.006, 5.676], [6.04, 4.008, 5.692], [2.001, -0.004, 5.678], [1.991, 4.011, 5.695], [6.134, 1.992, 7.079], [6.133, 6.025, 7.078], [1.893, 1.994, 7.082], [1.892, 6.029, 7.082], [4.014, 1.996, 8.376], [4.013, 6.017, 8.376], [8.027, 1.753, 8.642], [8.025, 6.26, 8.642], [0.006, 4.005, 9.466], [4.02, 4.007, 9.737], [4.019, 8.021, 9.745], [1.981, 4.005, 11.308], [6.044, 4.005, 11.318], [2.05, 8.019, 11.387], [5.975, 8.019, 11.397], [8.029, 1.87, 11.528], [-0.0, 6.138, 11.529], [4.01, 6.039, 11.85], [4.01, 1.97, 11.849], [1.96, 4.005, 14.019], [6.011, 4.006, 14.033], [1.993, 8.02, 14.062], [5.982, 8.02, 14.076], [8.014, 1.996, 14.36], [8.015, 6.02, 14.36], [3.992, 2.018, 14.512], [3.992, 5.995, 14.513], [5.909, 2.003, 16.289], [5.909, 6.005, 16.289], [1.877, 2.001, 16.263], [1.877, 6.006, 16.263], [3.907, 8.018, 16.758], [3.905, 4.003, 16.759], [7.916, 8.018, 16.719], [7.917, 4.003, 16.714], [5.899, 1.996, 19.019], [5.899, 6.01, 19.019], [1.881, 1.995, 19.008], [1.881, 6.01, 19.008], [3.889, 8.019, 19.488], [3.889, 4.004, 19.49], [7.907, 8.019, 19.469], [7.907, 4.004, 19.47]]}, "structure_relaxed_in_r2scan": {"lattice_angstrom": [[8.029, 0.0, 0.0], [0.0, 8.029, 0.0], [-2.143, -2.01, 36.139]], "species": ["Ge", "Ge", "Ge", "Ge", "Sc", "Sc", "Sc", "Sc", "Sc", "Sc", "Sc", "Sc", "As", "As", "As", "As", "Al", "Al", "Al", "Al", "As", "As", "As", "As", "Ga", "Ga", "Ga", "Ga", "As", "As", "As", "As", "Al", "Al", "Al", "Al", "As", "As", "As", "As", "Ga", "Ga", "Ga", "Ga", "As", "As", "As", "As", "Al", "Al", "Al", "Al", "As", "As", "As", "As", "Ga", "Ga", "Ga", "Ga", "As", "As", "As", "As", "Al", "Al", "Al", "Al", "As", "As", "As", "As", "Ga", "Ga", "Ga", "As", "As", "As", "As", "Sc", "Sc", "Sc", "Sc", "Sc", "Sc", "Sc", "Sc", "Ge", "Ge", "Ge", "Ge", "Ge", "Ge", "Ge", "Ge", "Sc", "Sc", "Sc", "Sc", "Sc", "Sc", "Sc", "Sc", "Ge", "Ge", "Ge", "Ge"], "cartesian_positions_angstrom": [[4.024, 2.006, -14.814], [8.041, 6.021, -14.809], [8.044, 2.006, -14.81], [4.027, 6.021, -14.814], [6.033, 8.029, -14.33], [2.02, 4.014, -14.34], [6.033, 4.014, -14.33], [2.02, 8.028, -14.34], [4.018, 2.007, -12.187], [4.017, 6.022, -12.188], [0.002, 6.022, -12.183], [0.002, 2.007, -12.183], [2.01, 4.015, -11.544], [6.024, 8.029, -11.539], [2.01, 8.029, -11.544], [6.024, 4.015, -11.539], [6.021, 2.008, -9.927], [2.009, 2.008, -9.932], [6.021, 6.023, -9.926], [2.009, 6.023, -9.931], [4.014, 2.007, -8.533], [0.001, 2.007, -8.536], [0.002, 6.022, -8.536], [4.014, 6.022, -8.533], [0.001, 4.015, -7.098], [4.014, 4.015, -7.095], [4.014, 8.029, -7.095], [8.03, 8.029, -7.098], [6.023, -0.0, -5.686], [6.023, 4.014, -5.686], [2.007, -0.0, -5.685], [2.007, 4.015, -5.685], [6.022, 6.022, -4.256], [6.022, 2.007, -4.256], [2.007, 6.022, -4.256], [2.007, 2.007, -4.256], [0.0, 6.022, -2.844], [0.0, 2.007, -2.844], [4.015, 6.022, -2.844], [4.015, 2.007, -2.844], [0.0, 0.0, -1.422], [0.0, 4.015, -1.422], [4.015, 0.0, -1.422], [4.015, 4.015, -1.422], [6.022, 0.0, 0.0], [6.022, 4.015, 0.0], [2.007, 0.0, 0.0], [2.007, 4.015, 0.0], [6.022, 6.022, 1.411], [6.022, 2.007, 1.411], [2.007, 6.022, 1.411], [2.007, 2.007, 1.411], [0.0, 6.022, 2.822], [0.0, 2.007, 2.822], [4.015, 6.022, 2.822], [4.015, 2.007, 2.822], [0.0, 0.0, 4.245], [0.0, 4.015, 4.245], [4.015, 0.0, 4.245], [4.015, 4.015, 4.245], [6.029, -0.001, 5.656], [6.036, 4.014, 5.672], [2.001, -0.0, 5.656], [1.993, 4.014, 5.672], [6.137, 1.999, 7.088], [6.137, 6.029, 7.088], [1.891, 1.999, 7.088], [1.891, 6.029, 7.088], [4.013, 2.002, 8.36], [4.013, 6.027, 8.36], [8.028, 1.749, 8.625], [8.028, 6.28, 8.626], [0.002, 4.014, 9.47], [4.014, 4.014, 9.726], [4.012, 8.029, 9.75], [1.992, 4.013, 11.34], [6.03, 4.013, 11.344], [2.053, 8.028, 11.396], [5.967, 8.028, 11.4], [8.025, 1.878, 11.584], [-0.004, 6.147, 11.584], [4.011, 6.052, 11.874], [4.011, 1.973, 11.874], [1.97, 4.012, 14.057], [6.009, 4.013, 14.063], [1.988, 8.027, 14.092], [5.992, 8.027, 14.1], [8.012, 1.998, 14.366], [8.012, 6.028, 14.366], [3.992, 2.019, 14.526], [3.992, 6.007, 14.526], [5.945, 2.007, 16.358], [5.945, 6.016, 16.358], [1.926, 2.006, 16.348], [1.926, 6.017, 16.347], [3.941, 8.026, 16.781], [3.941, 4.012, 16.775], [7.957, 8.026, 16.73], [7.958, 4.011, 16.719], [5.915, 2.006, 19.079], [5.915, 6.017, 19.079], [1.896, 2.006, 19.072], [1.896, 6.017, 19.072], [3.908, 8.026, 19.526], [3.908, 4.012, 19.522], [7.923, 8.026, 19.494], [7.924, 4.012, 19.492]]}}, {"contact_face": "(010)", "contact_strains_percent": [6.6, 0.0], "area_angstrom2": 80.6, "formula": "Al20As46Ga20Ge20Sc31", "electron_barrier_eV": 0.9, "hole_barrier_eV": 0.84, "interface_energy_J_per_m2": -0.47, "rough_electron_barriers_at_the_semiconductors_upper_and_lower_faces_from_the_field_in_its_middle_eV": [0.83, 0.97], "k_mesh": [4, 4, 1], "largest_force_eV_per_angstrom": 0.077, "relaxation_settled": true, "thickest_mixed_layer_angstrom": 2.4, "contact_atoms": 51, "contact_atoms_over_3.6_angstrom_from_the_semiconductors": 30, "structure_from_the_learned_potential": {"lattice_angstrom": [[4.015, 8.029, 0.0], [-8.029, 4.015, 0.0], [2.842, -4.097, 37.502]], "species": ["Ge", "Ge", "Ge", "Ge", "Ge", "Sc", "Sc", "Sc", "Sc", "Sc", "Sc", "Sc", "Sc", "Sc", "Sc", "As", "As", "As", "As", "As", "Al", "Al", "Al", "Al", "Al", "As", "As", "As", "As", "As", "Ga", "Ga", "Ga", "Ga", "Ga", "As", "As", "As", "As", "As", "Al", "Al", "Al", "Al", "Al", "As", "As", "As", "As", "As", "Ga", "Ga", "Ga", "Ga", "Ga", "As", "As", "As", "As", "As", "Al", "Al", "Al", "Al", "Al", "As", "As", "As", "As", "As", "Ga", "Ga", "Ga", "Ga", "Ga", "As", "As", "As", "As", "As", "Al", "Al", "Al", "Al", "Al", "As", "As", "As", "As", "As", "Ga", "Ga", "Ga", "Ga", "Ga", "Sc", "As", "As", "As", "As", "As", "Sc", "As", "Sc", "Sc", "Sc", "Sc", "Sc", "Sc", "Sc", "Sc", "Sc", "Ge", "Ge", "Ge", "Ge", "Ge", "Ge", "Ge", "Ge", "Ge", "Ge", "Sc", "Sc", "Sc", "Sc", "Sc", "Sc", "Sc", "Sc", "Sc", "Sc", "Ge", "Ge", "Ge", "Ge", "Ge"], "cartesian_positions_angstrom": [[2.852, 7.661, -15.195], [-2.806, 8.452, -15.187], [-6.006, 6.048, -15.138], [-3.611, 2.844, -15.134], [-0.378, 5.233, -15.14], [0.026, 8.055, -14.804], [-3.172, 5.654, -14.737], [-0.8, 2.437, -14.732], [2.427, 4.86, -14.709], [-6.391, 3.226, -14.695], [2.772, 7.69, -12.455], [-2.759, 8.39, -12.452], [-6.011, 6.045, -12.448], [-0.37, 5.264, -12.362], [-3.646, 2.784, -12.36], [0.008, 8.04, -12.18], [-3.144, 5.615, -12.043], [-0.866, 2.443, -12.043], [2.418, 4.894, -11.957], [-2.413, 11.198, -11.949], [-2.236, 6.798, -9.946], [-1.775, 1.252, -9.949], [2.125, 6.469, -9.875], [-2.126, 9.607, -9.872], [-6.02, 6.029, -9.744], [-0.074, 6.034, -8.768], [-3.939, 2.005, -8.765], [-4.018, 10.041, -8.376], [-0.01, 1.956, -8.389], [-3.999, 6.078, -8.39], [0.003, 8.031, -7.231], [-0.052, 4.083, -7.163], [-3.96, 3.954, -7.16], [-3.98, 12.034, -6.96], [-4.048, 8.047, -6.961], [-5.942, 3.996, -5.658], [1.931, 4.034, -5.659], [1.96, 8.023, -5.679], [-2.005, 4.015, -5.684], [-1.956, 8.037, -5.681], [-2.007, 10.037, -4.256], [-6.022, 6.022, -4.256], [2.007, 6.022, -4.256], [-2.007, 2.007, -4.256], [-2.007, 6.022, -4.256], [0.0, 10.037, -2.844], [-4.015, 6.022, -2.844], [-4.015, 10.037, -2.844], [0.0, 2.007, -2.844], [0.0, 6.022, -2.844], [-4.015, 4.015, -1.422], [-4.015, 8.029, -1.422], [0.0, 0.0, -1.422], [0.0, 4.015, -1.422], [0.0, 8.029, -1.422], [-6.022, 4.015, 0.0], [2.007, 4.015, 0.0], [2.007, 8.029, 0.0], [-2.007, 4.015, 0.0], [-2.007, 8.029, 0.0], [-2.007, 10.037, 1.411], [-6.022, 6.022, 1.411], [2.007, 6.022, 1.411], [-2.007, 2.007, 1.411], [-2.007, 6.022, 1.411], [0.0, 10.037, 2.822], [-4.015, 6.022, 2.822], [-4.015, 10.037, 2.822], [0.0, 2.007, 2.822], [0.0, 6.022, 2.822], [-4.015, 4.015, 4.245], [-4.015, 8.029, 4.245], [0.0, 0.0, 4.245], [0.0, 4.015, 4.245], [0.0, 8.029, 4.245], [-6.02, 3.988, 5.68], [1.996, 3.932, 5.676], [2.0, 8.118, 5.677], [-2.0, 3.978, 5.664], [-1.994, 8.057, 5.696], [2.007, 6.032, 6.898], [-2.023, 5.998, 6.996], [-1.96, 10.056, 7.142], [-6.072, 5.928, 7.156], [-1.96, 2.071, 7.214], [-4.106, 10.098, 8.374], [0.061, 5.927, 8.391], [-3.995, 5.959, 8.503], [-3.986, 2.059, 8.625], [0.024, 1.889, 8.771], [-4.644, 8.075, 9.634], [3.004, 7.806, 9.902], [0.81, 3.95, 9.905], [0.466, 8.046, 9.999], [-3.652, 3.968, 10.19], [-1.751, 6.148, 10.262], [-2.484, 8.692, 10.72], [-0.092, 4.415, 12.222], [-5.62, 5.139, 12.323], [3.29, 6.791, 12.382], [-3.22, 1.841, 12.473], [-5.171, 7.956, 12.542], [-2.341, 7.264, 12.673], [-0.37, 1.518, 12.684], [0.521, 7.181, 12.731], [-1.983, 10.468, 12.733], [-2.915, 4.508, 12.792], [0.054, 4.344, 15.008], [-5.578, 5.168, 15.052], [3.262, 6.754, 15.072], [-3.17, 1.924, 15.128], [-2.382, 7.59, 15.208], [-5.216, 7.958, 15.4], [-0.352, 1.544, 15.458], [0.446, 7.133, 15.515], [-1.972, 10.385, 15.524], [-2.768, 4.739, 15.531], [2.137, 8.415, 17.331], [-4.29, 3.62, 17.336], [1.324, 2.822, 17.289], [-1.067, 6.0, 17.322], [-3.479, 9.267, 17.348], [-1.475, 3.19, 17.776], [-3.914, 6.432, 17.769], [1.738, 5.601, 17.768], [-0.682, 8.824, 17.8], [-7.105, 4.03, 17.782], [2.133, 8.423, 20.072], [-4.288, 3.614, 20.073], [1.328, 2.803, 20.048], [-1.076, 6.007, 20.058], [-3.483, 9.248, 20.069], [-1.482, 3.209, 20.52], [-3.869, 6.426, 20.502], [1.734, 5.632, 20.518], [-0.671, 8.825, 20.537], [-7.086, 4.027, 20.53]]}, "structure_relaxed_in_r2scan": {"lattice_angstrom": [[4.015, 8.029, 0.0], [-8.029, 4.015, 0.0], [2.959, -3.993, 37.496]], "species": ["Ge", "Ge", "Ge", "Ge", "Ge", "Sc", "Sc", "Sc", "Sc", "Sc", "Sc", "Sc", "Sc", "Sc", "Sc", "As", "As", "As", "As", "As", "Al", "Al", "Al", "Al", "Al", "As", "As", "As", "As", "As", "Ga", "Ga", "Ga", "Ga", "Ga", "As", "As", "As", "As", "As", "Al", "Al", "Al", "Al", "Al", "As", "As", "As", "As", "As", "Ga", "Ga", "Ga", "Ga", "Ga", "As", "As", "As", "As", "As", "Al", "Al", "Al", "Al", "Al", "As", "As", "As", "As", "As", "Ga", "Ga", "Ga", "Ga", "Ga", "As", "As", "As", "As", "As", "Al", "Al", "Al", "Al", "Al", "As", "As", "As", "As", "As", "Ga", "Ga", "Ga", "Ga", "Ga", "Sc", "As", "As", "As", "As", "As", "Sc", "As", "Sc", "Sc", "Sc", "Sc", "Sc", "Sc", "Sc", "Sc", "Sc", "Ge", "Ge", "Ge", "Ge", "Ge", "Ge", "Ge", "Ge", "Ge", "Ge", "Sc", "Sc", "Sc", "Sc", "Sc", "Sc", "Sc", "Sc", "Sc", "Sc", "Ge", "Ge", "Ge", "Ge", "Ge"], "cartesian_positions_angstrom": [[2.83, 7.639, -15.162], [-2.824, 8.433, -15.168], [-6.018, 6.03, -15.123], [-3.609, 2.834, -15.094], [-0.395, 5.222, -15.102], [-0.003, 8.039, -14.789], [-3.19, 5.63, -14.723], [-0.825, 2.411, -14.719], [2.391, 4.839, -14.7], [-6.407, 3.195, -14.696], [2.776, 7.677, -12.439], [-2.759, 8.399, -12.442], [-6.016, 6.038, -12.434], [-0.364, 5.274, -12.33], [-3.632, 2.777, -12.331], [0.008, 8.04, -12.149], [-3.136, 5.628, -12.024], [-0.864, 2.421, -12.018], [2.417, 4.878, -11.947], [-2.403, 11.2, -11.941], [-2.244, 6.807, -9.942], [-1.774, 1.231, -9.944], [2.102, 6.442, -9.88], [-2.094, 9.626, -9.877], [-6.024, 6.022, -9.742], [-0.096, 6.025, -8.75], [-3.916, 2.012, -8.743], [-4.012, 10.038, -8.384], [-0.015, 1.945, -8.376], [-4.001, 6.084, -8.377], [0.001, 8.031, -7.215], [-0.058, 4.064, -7.156], [-3.952, 3.968, -7.151], [-3.972, 12.023, -6.955], [-4.057, 8.051, -6.956], [-5.938, 3.999, -5.652], [1.924, 4.031, -5.653], [1.967, 8.022, -5.675], [-2.005, 4.015, -5.671], [-1.967, 8.037, -5.676], [-2.007, 10.037, -4.256], [-6.022, 6.022, -4.256], [2.007, 6.022, -4.256], [-2.007, 2.007, -4.256], [-2.007, 6.022, -4.256], [0.0, 10.037, -2.844], [-4.015, 6.022, -2.844], [-4.015, 10.037, -2.844], [0.0, 2.007, -2.844], [0.0, 6.022, -2.844], [-4.015, 4.015, -1.422], [-4.015, 8.029, -1.422], [0.0, 0.0, -1.422], [0.0, 4.015, -1.422], [0.0, 8.029, -1.422], [-6.022, 4.015, 0.0], [2.007, 4.015, 0.0], [2.007, 8.029, 0.0], [-2.007, 4.015, 0.0], [-2.007, 8.029, 0.0], [-2.007, 10.037, 1.411], [-6.022, 6.022, 1.411], [2.007, 6.022, 1.411], [-2.007, 2.007, 1.411], [-2.007, 6.022, 1.411], [0.0, 10.037, 2.822], [-4.015, 6.022, 2.822], [-4.015, 10.037, 2.822], [0.0, 2.007, 2.822], [0.0, 6.022, 2.822], [-4.015, 4.015, 4.245], [-4.015, 8.029, 4.245], [0.0, 0.0, 4.245], [0.0, 4.015, 4.245], [0.0, 8.029, 4.245], [-6.02, 3.982, 5.664], [1.997, 3.942, 5.664], [1.999, 8.135, 5.664], [-2.004, 3.978, 5.656], [-1.994, 8.061, 5.677], [2.013, 6.045, 6.895], [-2.016, 6.006, 6.987], [-1.953, 10.051, 7.143], [-6.058, 5.928, 7.133], [-1.968, 2.072, 7.225], [-4.092, 10.108, 8.352], [0.06, 5.946, 8.361], [-3.989, 5.966, 8.47], [-3.994, 2.064, 8.633], [0.048, 1.91, 8.734], [-4.681, 8.075, 9.602], [2.997, 7.818, 9.862], [0.811, 3.988, 9.882], [0.494, 8.038, 9.985], [-3.659, 4.01, 10.175], [-1.694, 6.182, 10.288], [-2.577, 8.684, 10.741], [-0.053, 4.433, 12.207], [-5.594, 5.178, 12.293], [3.322, 6.836, 12.36], [-3.183, 1.878, 12.456], [-5.131, 7.996, 12.54], [-2.305, 7.275, 12.68], [-0.349, 1.56, 12.663], [0.553, 7.225, 12.717], [-1.96, 10.482, 12.718], [-2.905, 4.529, 12.789], [0.078, 4.367, 14.999], [-5.558, 5.19, 15.035], [3.278, 6.798, 15.06], [-3.154, 1.946, 15.121], [-2.364, 7.605, 15.207], [-5.179, 8.001, 15.381], [-0.328, 1.578, 15.422], [0.466, 7.162, 15.489], [-1.951, 10.409, 15.498], [-2.749, 4.765, 15.508], [2.091, 8.391, 17.352], [-4.323, 3.607, 17.348], [1.283, 2.797, 17.29], [-1.111, 5.975, 17.334], [-3.521, 9.246, 17.348], [-1.513, 3.166, 17.76], [-3.949, 6.411, 17.758], [1.696, 5.587, 17.752], [-0.706, 8.819, 17.786], [-7.144, 4.014, 17.765], [2.122, 8.422, 20.086], [-4.299, 3.622, 20.087], [1.322, 2.806, 20.048], [-1.092, 6.017, 20.068], [-3.5, 9.25, 20.073], [-1.494, 3.212, 20.501], [-3.895, 6.422, 20.49], [1.703, 5.618, 20.488], [-0.691, 8.824, 20.512], [-7.115, 4.017, 20.508]]}}, {"contact_face": "(021)", "contact_strains_percent": [0.0, -4.3], "area_angstrom2": 96.7, "formula": "Al24As55Ga24Ge32Sc41", "electron_barrier_eV": 0.79, "hole_barrier_eV": 0.95, "interface_energy_J_per_m2": -0.02, "k_mesh": [4, 2, 1], "largest_force_eV_per_angstrom": 0.085, "relaxation_settled": true, "thickest_mixed_layer_angstrom": 0.7, "contact_atoms": 73, "contact_atoms_over_3.6_angstrom_from_the_semiconductors": 54, "structure_from_the_learned_potential": {"lattice_angstrom": [[8.029, 0.0, 0.0], [0.0, 12.044, 0.0], [-2.02, -5.563, 38.953]], "species": ["Sc", "Sc", "Sc", "Sc", "Sc", "Sc", "Sc", "Sc", "Ge", "Ge", "Ge", "Ge", "Ge", "Ge", "Ge", "Ge", "Sc", "Sc", "Sc", "Sc", "Sc", "Sc", "Sc", "Sc", "As", "As", "As", "As", "As", "As", "As", "Al", "Al", "Al", "Al", "Al", "Al", "As", "As", "As", "As", "As", "As", "Ga", "Ga", "Ga", "Ga", "Ga", "Ga", "As", "As", "As", "As", "As", "As", "Al", "Al", "Al", "Al", "Al", "Al", "As", "As", "As", "As", "As", "As", "Ga", "Ga", "Ga", "Ga", "Ga", "Ga", "As", "As", "As", "As", "As", "As", "Al", "Al", "Al", "Al", "Al", "Al", "As", "As", "As", "As", "As", "As", "Ga", "Ga", "Ga", "Ga", "Ga", "Ga", "As", "As", "As", "As", "As", "As", "Al", "Al", "Al", "Al", "Al", "Al", "As", "As", "As", "As", "As", "As", "Ga", "Ga", "Ga", "Ga", "Ga", "Sc", "Ga", "As", "As", "As", "As", "As", "As", "Sc", "Sc", "Sc", "Sc", "Sc", "Sc", "Sc", "Sc", "Ge", "Ge", "Ge", "Ge", "Ge", "Ge", "Ge", "Ge", "Sc", "Sc", "Sc", "Sc", "Sc", "Sc", "Sc", "Sc", "Ge", "Ge", "Ge", "Ge", "Ge", "Ge", "Ge", "Ge", "Sc", "Sc", "Sc", "Sc", "Sc", "Sc", "Sc", "Sc", "Ge", "Ge", "Ge", "Ge", "Ge", "Ge", "Ge", "Ge"], "cartesian_positions_angstrom": [[0.007, 5.517, -16.377], [4.022, 5.51, -16.375], [2.069, 11.504, -16.351], [5.974, 11.505, -16.349], [0.007, 2.254, -16.332], [4.022, 2.231, -16.315], [2.036, 8.273, -16.282], [6.008, 8.273, -16.282], [2.011, 3.699, -15.121], [6.029, 3.698, -15.12], [0.005, 9.679, -14.993], [4.02, 9.738, -14.886], [0.007, 0.183, -14.624], [4.02, 0.206, -14.468], [2.014, 6.143, -14.465], [6.03, 6.143, -14.465], [4.019, 4.339, -13.274], [0.009, 7.592, -13.251], [0.004, 4.34, -13.261], [4.024, 7.602, -13.243], [2.004, 1.633, -13.224], [6.036, 1.633, -13.223], [1.96, 10.403, -13.146], [6.08, 10.406, -13.146], [0.004, 0.078, -12.172], [2.011, 8.15, -11.488], [6.028, 8.151, -11.488], [2.017, 3.9, -11.475], [6.018, 3.898, -11.474], [5.237, 0.012, -11.108], [2.789, 0.013, -11.106], [2.01, 6.023, -10.103], [6.016, 6.022, -10.103], [2.075, 9.991, -9.847], [5.954, 9.992, -9.846], [2.079, 2.066, -9.843], [5.958, 2.063, -9.844], [4.014, 6.029, -8.621], [8.028, 6.026, -8.647], [0.0, 10.077, -8.545], [0.003, 1.973, -8.542], [4.014, 9.974, -8.389], [4.019, 2.078, -8.383], [0.002, 4.032, -7.156], [0.0, 8.02, -7.156], [0.003, 12.047, -7.077], [4.016, 4.097, -7.057], [4.015, 7.958, -7.056], [4.017, 12.048, -7.051], [6.031, -0.001, -5.654], [6.047, 4.034, -5.68], [6.045, 8.011, -5.68], [2.003, -0.0, -5.654], [1.987, 4.034, -5.68], [1.986, 8.011, -5.68], [6.022, 10.037, -4.256], [6.022, 2.007, -4.256], [6.022, 6.022, -4.256], [2.007, 10.037, -4.256], [2.007, 2.007, -4.256], [2.007, 6.022, -4.256], [0.0, 10.037, -2.844], [0.0, 2.007, -2.844], [0.0, 6.022, -2.844], [4.015, 10.037, -2.844], [4.015, 2.007, -2.844], [4.015, 6.022, -2.844], [0.0, 0.0, -1.422], [8.029, 4.015, -1.422], [8.029, 8.029, -1.422], [4.015, 12.044, -1.422], [4.015, 4.015, -1.422], [4.015, 8.029, -1.422], [6.022, 0.0, 0.0], [6.022, 4.015, 0.0], [6.022, 8.029, 0.0], [2.007, 0.0, 0.0], [2.007, 4.015, 0.0], [2.007, 8.029, 0.0], [6.022, 10.037, 1.411], [6.022, 2.007, 1.411], [6.022, 6.022, 1.411], [2.007, 10.037, 1.411], [2.007, 2.007, 1.411], [2.007, 6.022, 1.411], [0.0, 10.037, 2.822], [0.0, 2.007, 2.822], [0.0, 6.022, 2.822], [4.015, 10.037, 2.822], [4.015, 2.007, 2.822], [4.015, 6.022, 2.822], [0.0, 0.0, 4.245], [8.029, 4.015, 4.245], [8.029, 8.029, 4.245], [4.015, 12.044, 4.245], [4.015, 4.015, 4.245], [4.015, 8.029, 4.245], [6.022, -0.044, 5.688], [6.007, 4.009, 5.652], [6.012, 8.072, 5.69], [2.009, -0.043, 5.689], [2.023, 4.01, 5.653], [2.018, 8.073, 5.691], [5.951, 6.035, 7.017], [2.077, 6.036, 7.019], [6.007, 1.987, 7.032], [2.022, 1.988, 7.033], [6.012, 10.038, 7.198], [2.013, 10.04, 7.199], [8.028, 6.085, 8.296], [8.028, 1.952, 8.354], [4.014, 1.946, 8.47], [4.014, 5.946, 8.519], [4.012, 9.997, 8.659], [8.026, 9.992, 8.661], [0.004, 4.148, 9.6], [-0.001, 7.848, 9.938], [4.019, 3.894, 9.93], [4.016, 0.021, 10.008], [4.014, 7.908, 9.991], [8.028, 1.766, 10.903], [8.031, 10.51, 11.067], [6.141, 3.89, 11.204], [1.896, 3.885, 11.202], [6.024, 7.708, 11.489], [2.004, 7.709, 11.489], [5.968, 0.208, 11.595], [2.057, 0.208, 11.593], [-0.0, 8.53, 13.204], [4.015, 8.459, 13.242], [6.029, 5.61, 13.24], [1.99, 5.609, 13.238], [4.01, 11.676, 13.389], [6.009, 2.343, 13.427], [2.019, 2.343, 13.429], [-0.003, 11.665, 13.476], [4.012, 3.83, 14.521], [8.025, 3.81, 14.554], [6.003, 9.847, 14.6], [2.023, 9.846, 14.6], [8.024, 6.359, 14.974], [4.009, 6.352, 14.981], [6.002, 0.252, 15.265], [2.019, 0.25, 15.265], [2.002, 7.724, 16.371], [6.019, 7.725, 16.372], [4.011, 1.767, 16.413], [-0.004, 1.754, 16.42], [6.019, 4.52, 16.411], [2.003, 4.52, 16.407], [-0.004, 10.492, 16.494], [4.011, 10.492, 16.5], [6.016, 11.967, 17.788], [2.005, 11.968, 17.789], [8.024, 5.916, 17.728], [4.011, 5.913, 17.729], [6.016, 2.439, 18.222], [2.004, 2.437, 18.216], [8.025, 8.398, 18.204], [4.01, 8.394, 18.208], [6.018, 9.838, 19.483], [2.002, 9.839, 19.485], [8.023, 3.851, 19.515], [4.012, 3.851, 19.516], [6.019, 6.6, 19.534], [2.002, 6.598, 19.531], [-0.006, 0.622, 19.576], [4.013, 0.623, 19.579], [6.017, 2.053, 20.856], [2.002, 2.04, 20.849], [8.023, 8.034, 20.825], [4.011, 8.032, 20.824], [6.017, 4.546, 21.337], [2.002, 4.522, 21.294], [8.024, 10.543, 21.281], [4.01, 10.542, 21.282]]}, "structure_relaxed_in_r2scan": {"lattice_angstrom": [[8.029, 0.0, 0.0], [0.0, 12.044, 0.0], [-2.015, -5.533, 39.028]], "species": ["Sc", "Sc", "Sc", "Sc", "Sc", "Sc", "Sc", "Sc", "Ge", "Ge", "Ge", "Ge", "Ge", "Ge", "Ge", "Ge", "Sc", "Sc", "Sc", "Sc", "Sc", "Sc", "Sc", "Sc", "As", "As", "As", "As", "As", "As", "As", "Al", "Al", "Al", "Al", "Al", "Al", "As", "As", "As", "As", "As", "As", "Ga", "Ga", "Ga", "Ga", "Ga", "Ga", "As", "As", "As", "As", "As", "As", "Al", "Al", "Al", "Al", "Al", "Al", "As", "As", "As", "As", "As", "As", "Ga", "Ga", "Ga", "Ga", "Ga", "Ga", "As", "As", "As", "As", "As", "As", "Al", "Al", "Al", "Al", "Al", "Al", "As", "As", "As", "As", "As", "As", "Ga", "Ga", "Ga", "Ga", "Ga", "Ga", "As", "As", "As", "As", "As", "As", "Al", "Al", "Al", "Al", "Al", "Al", "As", "As", "As", "As", "As", "As", "Ga", "Ga", "Ga", "Ga", "Ga", "Sc", "Ga", "As", "As", "As", "As", "As", "As", "Sc", "Sc", "Sc", "Sc", "Sc", "Sc", "Sc", "Sc", "Ge", "Ge", "Ge", "Ge", "Ge", "Ge", "Ge", "Ge", "Sc", "Sc", "Sc", "Sc", "Sc", "Sc", "Sc", "Sc", "Ge", "Ge", "Ge", "Ge", "Ge", "Ge", "Ge", "Ge", "Sc", "Sc", "Sc", "Sc", "Sc", "Sc", "Sc", "Sc", "Ge", "Ge", "Ge", "Ge", "Ge", "Ge", "Ge", "Ge"], "cartesian_positions_angstrom": [[0.003, 5.507, -16.42], [4.019, 5.504, -16.422], [2.066, 11.496, -16.358], [5.971, 11.493, -16.357], [0.003, 2.266, -16.343], [4.018, 2.248, -16.345], [2.032, 8.263, -16.318], [6.006, 8.265, -16.319], [2.015, 3.704, -15.13], [6.02, 3.704, -15.127], [0.004, 9.66, -14.995], [4.019, 9.728, -14.898], [0.003, 0.182, -14.635], [4.017, 0.197, -14.467], [2.012, 6.152, -14.485], [6.024, 6.151, -14.482], [4.016, 4.335, -13.294], [0.005, 7.598, -13.263], [0.004, 4.326, -13.281], [4.017, 7.609, -13.262], [1.974, 1.617, -13.226], [6.06, 1.618, -13.227], [1.949, 10.412, -13.157], [6.088, 10.411, -13.157], [0.002, 0.02, -12.149], [2.01, 8.127, -11.463], [6.025, 8.127, -11.465], [2.016, 3.917, -11.451], [6.018, 3.914, -11.452], [5.251, 0.016, -11.094], [2.782, 0.016, -11.094], [2.007, 6.028, -10.079], [6.024, 6.027, -10.081], [2.067, 9.994, -9.862], [5.964, 9.993, -9.863], [2.07, 2.058, -9.854], [5.963, 2.057, -9.854], [4.016, 6.027, -8.608], [8.029, 6.022, -8.621], [0.001, 10.069, -8.534], [0.002, 1.978, -8.532], [4.016, 9.976, -8.396], [4.016, 2.077, -8.389], [0.001, 4.03, -7.146], [0.0, 8.017, -7.147], [0.001, 12.044, -7.08], [4.016, 4.098, -7.061], [4.016, 7.956, -7.063], [4.016, 12.046, -7.063], [6.028, 0.0, -5.66], [6.043, 4.031, -5.676], [6.042, 8.015, -5.677], [2.003, 0.0, -5.66], [1.988, 4.031, -5.676], [1.988, 8.015, -5.678], [6.022, 10.037, -4.256], [6.022, 2.007, -4.256], [6.022, 6.022, -4.256], [2.007, 10.037, -4.256], [2.007, 2.007, -4.256], [2.007, 6.022, -4.256], [0.0, 10.037, -2.844], [0.0, 2.007, -2.844], [0.0, 6.022, -2.844], [4.015, 10.037, -2.844], [4.015, 2.007, -2.844], [4.015, 6.022, -2.844], [0.0, 0.0, -1.422], [8.029, 4.015, -1.422], [8.029, 8.029, -1.422], [4.015, 12.044, -1.422], [4.015, 4.015, -1.422], [4.015, 8.029, -1.422], [6.022, 0.0, 0.0], [6.022, 4.015, 0.0], [6.022, 8.029, 0.0], [2.007, 0.0, 0.0], [2.007, 4.015, 0.0], [2.007, 8.029, 0.0], [6.022, 10.037, 1.411], [6.022, 2.007, 1.411], [6.022, 6.022, 1.411], [2.007, 10.037, 1.411], [2.007, 2.007, 1.411], [2.007, 6.022, 1.411], [0.0, 10.037, 2.822], [0.0, 2.007, 2.822], [0.0, 6.022, 2.822], [4.015, 10.037, 2.822], [4.015, 2.007, 2.822], [4.015, 6.022, 2.822], [0.0, 0.0, 4.245], [8.029, 4.015, 4.245], [8.029, 8.029, 4.245], [4.015, 12.044, 4.245], [4.015, 4.015, 4.245], [4.015, 8.029, 4.245], [6.022, -0.047, 5.676], [6.006, 4.008, 5.642], [6.011, 8.068, 5.674], [2.007, -0.047, 5.676], [2.023, 4.008, 5.642], [2.018, 8.068, 5.674], [5.949, 6.032, 7.023], [2.079, 6.033, 7.023], [6.008, 1.985, 7.035], [2.021, 1.986, 7.035], [6.014, 10.03, 7.192], [2.013, 10.03, 7.191], [8.029, 6.098, 8.29], [8.029, 1.962, 8.34], [4.014, 1.929, 8.457], [4.014, 5.945, 8.52], [4.013, 9.993, 8.642], [8.028, 9.98, 8.641], [0.0, 4.162, 9.59], [-0.002, 7.848, 9.945], [4.015, 3.882, 9.926], [4.015, 0.014, 10.011], [4.014, 7.912, 9.993], [8.028, 1.76, 10.899], [8.033, 10.504, 11.048], [6.146, 3.877, 11.17], [1.883, 3.877, 11.17], [6.014, 7.691, 11.465], [2.012, 7.693, 11.464], [5.96, 0.2, 11.599], [2.067, 0.2, 11.598], [-0.001, 8.538, 13.202], [4.012, 8.454, 13.242], [6.031, 5.592, 13.207], [1.993, 5.592, 13.207], [4.013, 11.664, 13.395], [6.035, 2.345, 13.427], [1.991, 2.345, 13.426], [-0.003, 11.658, 13.447], [4.012, 3.847, 14.463], [8.028, 3.869, 14.501], [6.002, 9.833, 14.602], [2.023, 9.832, 14.602], [8.027, 6.384, 14.958], [4.012, 6.372, 14.97], [6.004, 0.228, 15.269], [2.02, 0.225, 15.269], [2.005, 7.728, 16.408], [6.018, 7.725, 16.408], [4.012, 1.763, 16.399], [-0.003, 1.75, 16.401], [6.024, 4.53, 16.379], [2.0, 4.532, 16.383], [-0.004, 10.485, 16.513], [4.012, 10.49, 16.53], [6.02, 11.966, 17.803], [2.002, 11.97, 17.801], [8.024, 5.912, 17.765], [4.013, 5.906, 17.763], [6.021, 2.45, 18.203], [2.002, 2.447, 18.201], [8.027, 8.398, 18.235], [4.011, 8.39, 18.241], [6.019, 9.84, 19.526], [2.003, 9.841, 19.524], [8.022, 3.854, 19.522], [4.015, 3.855, 19.522], [6.021, 6.612, 19.584], [2.001, 6.607, 19.569], [-0.006, 0.652, 19.579], [4.014, 0.65, 19.579], [6.018, 2.077, 20.879], [2.004, 2.062, 20.871], [8.025, 8.048, 20.887], [4.011, 8.043, 20.892], [6.019, 4.562, 21.366], [2.003, 4.542, 21.315], [8.026, 10.575, 21.3], [4.011, 10.57, 21.298]]}}], "notes_on_the_results": {"notes": ["in cells 1, 2 and 3 the two interfaces together are rich in the semiconductor's anions, as the search could choose among a face's endings and add atoms; a real contact with fewer to draw on could have another barrier", "at electron barriers under 0.18 eV the Fermi level is inside r²SCAN's own conduction band, whose electrons may hold the barrier up", "in 1 of its 3 cells the two crystals have mixed, so the interface isn't abrupt: the barrier there is that of the mixed layer found, and not of the contact's own crystal and face, and the interface energy includes the heat of that reaction, as far as this thin cell and short search let it go", "the search could add or remove atoms at the chemical potentials given, as if from a reservoir, and the interface energy includes what that gained; had the two crystals been their only source, with pure elements left over or the alloy's proportions shifted, the same cells would give 0.79 J/m², or less if those elements reacted in turn", "along (001) this ordered alloy is a stack of pure planes, and the search tried only three of each face's four endings, so which parent compound's layer meets the contact, and a surplus of up to a plane, may come from that limit or from only a slight preference"]}, "run_times": ["structure search with the learned potential PET-MAD, 8 runs (107 to 178 atoms): 323 to 861 s each on 16 vCPUs (AMD EPYC, Intel Xeon).", "r²SCAN relaxation in our DFT code, 3 runs (107 to 176 atoms): 212 to 245 s each on 16 vCPUs (AMD EPYC).", "r²SCAN single point in our DFT code (107 atoms): 702 s on 16 vCPUs (AMD EPYC).", "r²SCAN single point in our DFT code, 2 runs (137 to 176 atoms): 94 to 136 s each on 60 vCPUs (AMD EPYC)."]}